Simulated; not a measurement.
{"formula": "Ti6In2CO", "space_group": "Fm-3m", "property": "magnetic moments under pressure", "method": {"name": "r²SCAN, from cells of slightly less and more volume with the shape and atoms relaxed, at 0 K", "program": "dft", "known_error": "In our tests of r²SCAN on three strongly magnetic metals, the net moment's fall with pressure was within 12% of the measured one in two of them, but three times too small in YFe₂, and in 29 crystals whose d ln m/d ln V was 1 or more, another meta-GGA found no magnetic order in half, and typically differed by a factor of two in the rest."}, "caution": "The crystal's structure or ground state is in some doubt; see the notes after the results.", "structure": {"cell": {"a": 8.44}, "sites": [["Ti", "24e", 0.2495, 0, 0], ["In", "8c", 0.25, 0.25, 0.25], ["C", "4a", 0, 0, 0], ["O", "4b", 0.5, 0.5, 0.5]], "relaxed_in": "r²SCAN", "starting_structure": "a calculated one from the Alexandria database"}, "values": {"log_moment_slope_with_log_volume": 3.66, "hydrostatic_bulk_modulus_GPa": 142}, "ground_state": {"method": "r²SCAN", "program": "dft", "energy_above_hull_meV_per_atom": 56, "magnetic_order": "antiferromagnetic"}, "notes_on_the_results": {"notes": ["With 2% less and more volume (steps of 0.02 in ln V), and the shape and atoms relaxed, in the same magnetic order, the pressure changes by +2.96 and −2.71 GPa, which is a bulk modulus of 142 GPa.", "The integral of the spin density's size, which is 0.39 μB per atom, changes by −7.43% when squeezed and by +7.23% when stretched, so d ln m/d ln V is 3.66.", "The remaining notes are on the crystal's structure and ground state.", "DFT often gives a metal weak moments that the real one lacks, so this one's may not be real.", "In its magnetic order, a distortion strains the crystal by up to 2.4% and shifts atoms by up to 0.04 Å, which is averaged out in the structure that is given."]}, "run_times": {"this_property": ["r²SCAN relaxation in a fixed cell, 7 runs (20 atoms, 294 k-points, spin-polarised): from 47 s (2 steps) to 89 s (4 steps) on 16 vCPUs (Intel Xeon), summing to 7.8 min."]}}